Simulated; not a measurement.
{"formula": "V5Ge3", "space_group": "P6_3/mcm", "property": "orbital make-up of the electronic states", "method": {"name": "r²SCAN, with Löwdin's projections of the states", "program": "our DFT code", "known_error": "In our tests on 61 crystals, our DFT code and VASP agreed within 0.05 eV on a centre and 1 point on a share nine times in ten, but another choice of orbitals often changes a share by 10 to 60% of itself, and typically moves a centre by 0.1 eV, or by 0.3 for an early metal's d and 0.7 for a metal's p."}, "notes": ["Our DFT code projects the states on free atoms' orbitals, made orthogonal by Löwdin's method, and our own script averages over energy, so counts and shares are approximate.", "A shell's centre is the mean energy of the middle 80% of its filled states, over all its element's atoms, and its marks are the means around their 10% and 90% points. Its count includes its share of the bonds, so a formally empty shell has one too.", "Energies are from the Fermi level, and states are counted down to −17 eV. A shell may have gaps between its marks, so its centre is a mean and needn't be a level. Weight in a distant band can pull a mark far out, and the centre too.", "Densities of states are of both spins, and are converged to about 5%, except beside narrow peaks and in dips. Those at the Fermi level are averaged over about 0.1 eV, so beside a steep edge they take in its tail.", "The rest of the states lies in shells that aren't named, such as most elements' outer s, or in no orbital, as between the atoms. Most metals' empty p shells aren't projected on, so their neighbours' counts and shares take in part of that weight.", "The remaining notes are on the crystal's structure and ground state.", "A real form can lie above another if it is made at high pressure or temperature. DFT can also misrank two forms, as r²SCAN puts rutile above anatase, and hcp Co above bcc.", "r²SCAN can give a metal moments that are too large, or that the real one lacks, and can choose the wrong order."], "caution": "The crystal's structure or ground state is in some doubt; see the notes after the results.", "structure": {"cell": {"a": 7.296, "c": 4.972}, "sites": [["V", "4d", "1/3", "2/3", 0], ["V", "6g", 0.2503, 0, 0.25], ["Ge", "6g", 0.6103, 0, 0.25]], "relaxed_in": "r²SCAN", "starting_structure": "a calculated one from the Materials Project"}, "values": {"filled_shells": {"V 3d": {"electrons_per_atom": 4.0, "centre_eV": -1.8, "lower_mark_eV": -4.5, "upper_mark_eV": -0.4}, "Ge 4s": {"electrons_per_atom": 1.4, "centre_eV": -9.6, "lower_mark_eV": -11.2, "upper_mark_eV": -6.0}, "Ge 4p": {"electrons_per_atom": 3.2, "centre_eV": -3.7, "lower_mark_eV": -6.4, "upper_mark_eV": -1.9}}, "states_at_the_fermi_level_per_eV_per_atom": 0.69, "mean_states_per_eV_per_atom_in_ranges_from_the_fermi_level": {"−1.5 to 0 eV": 0.8, "−0.3 to 0 eV": 0.65, "0 to 0.3 eV": 0.61, "0 to 1.5 eV": 0.91}, "shares_at_the_fermi_level_percent": {"V 3d": 92, "Ge 4p": 4, "Ge 4s": 1, "the rest": 4}, "states_at_the_fermi_level_per_eV_per_atom_of_its_element": {"V 3d": 1.01, "Ge 4s": 0.011, "Ge 4p": 0.067}}, "ground_state": {"method": "r²SCAN", "program": "our DFT code", "energy_above_hull_meV_per_atom": 39, "magnetic_order": "ferrimagnetic"}, "notes_on_the_results": {"notes": ["Within 1.5 eV of the Fermi level the density of states, per eV and atom and averaged over about 0.1 eV, is highest (1.23) at the upper end of that range. Within 1.5 eV of the Fermi level it is lowest (0.52) at +0.25 eV.", "The remaining notes are on the crystal's structure and ground state.", "The crystal lies 39 meV per atom above another structure of this formula, one from the Materials Project in space group I4/mcm.", "A non-collinear magnetic order, of which none was calculated, is likely to be lower.", "In its magnetic order, a distortion strains the crystal by up to 0.6% and shifts atoms by up to 0.03 Å, which is averaged out in the structure that is given."]}, "run_times": {"this_property": ["Our DFT code, r²SCAN single point with density of states (16 atoms, 252 k-points, 1,573-point k-mesh for the density of states, spin-polarised): 1.9 min on 16 vCPUs (AMD EPYC)."]}}